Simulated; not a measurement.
{"formula": "LaGa3SnS7", "space_group": "P2_1/c", "property": "effective masses", "method": {"name": "r²SCAN without spin–orbit coupling or phonons, as the bare bands' conductivity masses, averaged over each edge's carriers at 300 K", "program": "The DFT code and BoltzTraP2 26.3.1", "known_error": "We have no test on bands as narrow as its holes', whose masses depend strongly on the functional, and whose real carriers often hop as small polarons, while in our tests the electrons' masses of 12 semiconductors were 8% off HSE06's."}, "notes": ["A carrier's mass is the harmonic mean over directions.", "The distance to the next band is the least at one k-point, among the states within 0.1 eV of the edge.", "A density-of-states mass gives the effective density of states at 300 K, and can lie under the conductivity mass where a band isn't parabolic.", "Spin–orbit coupling on its heavy atoms can change the masses markedly.", "Coordinates of k are in the reciprocal axes of the conventional cell.", "The remaining notes are on the crystal's structure and ground state.", "The gap in r²SCAN is typically 20 to 30% too narrow, by our tests."], "values": {"electron_mass_mₑ": 2.1, "electron_masses_by_direction_mₑ": {"at 10° from a": 1.4, "at 10° from the normal to the ab plane": 2.5, "along b": 2.9}, "electron_density_of_states_mass_mₑ": 4.4, "effective_density_of_conduction_states_at_300_K_per_cm3": 2.3e+20, "conduction_bottom_at": "zone-boundary point k = (0.5, 0, 0)", "distance_to_the_next_conduction_band_eV": 0.0, "hole_mass_mₑ": 5.2, "hole_masses_by_direction_mₑ": {"along a": 3.8, "along b": 5.6, "normal to the ab plane": 7.5}, "hole_density_of_states_mass_mₑ": 4.4, "effective_density_of_valence_states_at_300_K_per_cm3": 2.3e+20, "valence_top_at": "zone-boundary point k = (0.5, 0, 0)", "distance_to_the_next_valence_band_eV": 0.0}, "structure": {"cell": {"a": 11.426, "b": 9.694, "c": 12.269, "beta": 121.35}, "sites": [["La", "4e", 0.0766, 0.0084, 0.2388], ["Ga", "4e", 0.0916, 0.7139, 0.0371], ["Ga", "4e", 0.2781, 0.117, 0.643], ["Ga", "4e", 0.3724, 0.0304, 0.1544], ["Sn", "4e", 0.4479, 0.7211, 0.9764], ["S", "4e", 0.084, 0.7079, 0.2133], ["S", "4e", 0.1006, 0.189, 0.6628], ["S", "4e", 0.1545, 0.5609, 0.5301], ["S", "4e", 0.2374, 0.5713, 0.0177], ["S", "4e", 0.3257, 0.226, 0.0353], ["S", "4e", 0.379, 0.0472, 0.3408], ["S", "4e", 0.4461, 0.0638, 0.8447]], "relaxed_in": "r²SCAN", "starting_structure": "a calculated one from the Open Quantum Materials Database"}, "ground_state": {"method": "r²SCAN", "program": "dft", "energy_above_hull_meV_per_atom": 4, "magnetic_order": "none"}, "run_times": {"this_property": ["r²SCAN single point with band energies, 7 runs (48 atoms, 8 k-points): from 14 s (bands at 1 k-point) to 4.1 min (bands at 320 k-points) on 16 vCPUs (AMD EPYC), summing to 13 min.", "BoltzTraP2, band interpolation and Boltzmann transport (48 atoms, 30 bands, 475 irreducible k-points): 14 s on 4 vCPUs (AMD EPYC).", "Together these used 3.4 vCPU-hours."]}}